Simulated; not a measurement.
{"formula": "Y2BiSb", "space_group": "R-3m", "property": "phonon-limited electrical resistivity", "method": {"name": "Harmonic phonons and their coupling to the electrons by linear response in r²SCAN, without spin–orbit coupling, and then the Boltzmann equation, whose result our own script scales to the converged plasma energy", "program": "dft", "known_error": "In our tests it gave 0.35 to 1.6 times the measured resistivities of 37 compounds, and typically 0.85 times."}, "notes": ["Bi and Sb are ordered here on sites with like surroundings, over which a real sample may mix them at random. The resistivity is the ordered model's. Scattering by disorder is left out, and can far outweigh the phonons', so the disordered alloy's may be many times higher.", "The mesh of phonons stands for a supercell 13 Å wide. The electrons' smearing of 0.4 eV, with which the phonons were calculated, can hide a weak charge-density wave. For the sums over the Fermi surface, the phonons and their coupling were interpolated onto a much denser mesh.", "The resistivity that is given without an axis is the inverse of the conductivity's mean over directions, the mean free path is a mean too, and the plasma energy a root mean square.", "Spin–orbit coupling is left out, which may matter with Bi.", "In our tests on 20 superconductors, λ in r²SCAN was typically 1.5 times the value inferred from experiment."], "caution": "Some of these results are doubtful; see the notes after them.", "values": {"resistivity_300K_microohm_cm": 26, "resistivity_by_axis_300K_microohm_cm": {"a": 26, "c": 26}, "resistivity_rise_300K_percent_per_K": 0.36, "resistivity_77K_microohm_cm": 4.4, "resistivity_of_8nm_wire_along_best_of_three_axes_300K_microohm_cm": 120, "current_weighted_mean_free_path_300K_nm": 30, "drude_lifetime_300K_fs": 41, "electronic_thermal_conductivity_by_wiedemann_franz_300K_W_per_m_K": 28, "plasma_energy_eV": 2.1, "plasma_energy_by_axis_eV": {"a": 2.1, "c": 2.1}, "root_mean_square_fermi_speed_1e6_m_per_s": 0.69, "states_of_both_spins_at_fermi_level_per_eV_per_atom": 0.11, "electron_phonon_coupling_lambda": 0.1, "transport_electron_phonon_coupling": 0.1, "phonon_energy_below_which_half_of_the_transport_coupling_lies_meV": 18, "phonon_energy_below_which_half_of_the_resistivity_at_77K_lies_meV": 18}, "structure": {"cell": {"a": 4.409, "c": 21.614}, "sites": [["Y", "6c", 0, 0, 0.2483], ["Bi", "3a", 0, 0, 0], ["Sb", "3b", 0, 0, 0.5]], "relaxed_in": "r²SCAN+rVV10", "starting_structure": "a calculated one from the Alexandria database"}, "ground_state": {"method": "r²SCAN+rVV10", "program": "dft", "energy_above_hull_meV_per_atom": 1, "magnetic_order": "none"}, "notes_on_the_results": {"notes": ["The values aren't for the structure given, but for the one to which it relaxes again in r²SCAN without dispersion forces, where its volume is 1.4% larger.", "In μΩ cm, the resistivity is 1207 times the transport coupling, λ_tr, over the square of the plasma energy in eV, times 0.97 for how fully 300 K excites the phonons, and times 0.99 for the rest: the current favours the states that scatter least, and the bands change within kT of the Fermi level. The rise with temperature and the value at 77 K are by Ziman's formula, which at 77 K lay 10 to 80% above the full Boltzmann equation in our tests.", "The wire is a square one along c, the best of three directions at right angles, whose walls scatter every electron diffusely. Wires in other directions may differ: in our two tests on cubic metals, they gave up to 7% more in NiAl, and about twice as much in ReO₃.", "The mean free path isn't scaled to the converged plasma energy, and its convergence with the mesh for the Fermi surface wasn't checked. With an eighth of the points on the mesh for the Fermi surface, the resistivity comes out within 1%, and the wire's differs by 1%. The full mesh's density of states is within 3% of the converged one. The phonons' own mesh wasn't refined. At q = (0, 0, 1.5) and q = (0.5, 0, 0.5) in the reciprocal axes of the cell that is given, where a distortion would double the primitive cell, the phonons are merely interpolated, so an instability there could be missed."]}, "run_times": {"this_property": ["r²SCAN single point (4 atoms, 108 k-points): 3 s on 4 vCPUs (AMD EPYC).", "r²SCAN relaxation (4 atoms, 338 k-points, 4 steps): 6 s on 4 vCPUs (AMD EPYC).", "r²SCAN relaxation (4 atoms, 1,728 k-points, 3 steps): 5 s on 16 vCPUs (AMD EPYC).", "r²SCAN DFPT electron–phonon coupling with its ground state, Boltzmann resistivity and Eliashberg equations (4 atoms, 432 k-points, 16-point q-mesh, 8,192-point fine k- and q-mesh): 10 min on 16 vCPUs (AMD EPYC).", "Together these used 2.8 vCPU-hours."]}}